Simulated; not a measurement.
{"formula": "Fe5Ni6Pd", "space_group": "Cmmm", "property": "magnetic ground state among collinear orders", "method": {"name": "r²SCAN", "program": "dft", "known_error": "On metals of V to Ni other than oxides and halides in our tests, it told rightly whether a magnet has a net moment or is an antiferromagnet in 82 of 96, made strong magnets' net moments 14% too large on average, and gave moments to 13 of 22 that have no magnetic order. Its competing phases and elements may have used any of our builds. Put on one zero, their energies agreed within 0.13 meV per atom in nine of ten, but about one magnetic run in fifty ended in another state."}, "notes": ["The moments are spins alone, and a site's is that within a sphere whose radius is about 0.4 of its atom's shortest bond.", "A label such as Fe1 counts that element's sites, in the structure's order.", "Moments that are too large can reverse the polarisation's sign, as they do in iron.", "r²SCAN puts the magnetic metals Cr, Fe and Co too low in energy beside many of their compounds, so one that has been made can seem unstable, most of all where that element is among its competing phases.", "In our tests r²SCAN made most magnetic metals' net moments too large, a few by over half. A weak moment can be several times too large, and even a large one may not be real."], "caution": "Some of these results are doubtful; see the notes after them.", "structure": {"cell": {"a": 3.578, "b": 10.85, "c": 7.116}, "sites": [["Fe", "2a", 0, 0, 0], ["Fe", "4i", 0, 0.331, 0], ["Fe", "4j", 0, 0.3325, 0.5], ["Ni", "4l", 0, 0.5, 0.2401], ["Ni", "8n", 0, 0.1679, 0.2491], ["Pd", "2d", 0, 0, 0.5]], "relaxed_in": "r²SCAN", "starting_structure": "a calculated one from the Alexandria database"}, "values": {"magnetic_order": "ferromagnetic", "kind_of_order_is_decided_in_this_method": true, "net_moment_μB_per_formula_unit": 19.34, "magnetisation_T": 1.63, "site_moments_μB": {"Fe1": 2.99, "Fe2": 2.98, "Fe3": 3.14, "Ni1": 0.81, "Ni2": 0.8, "Pd": 0.34}, "spin_polarisation_at_fermi_level_percent": -58, "list_of_orders": [{"order": "parallel spins", "energy_meV_per_magnetic_atom": 0}, {"order": "spins opposed in none of the Fe2–Fe2 pairs at 2.51 Å, none of the Fe3–Fe3 pairs at 2.53 Å, none of the Fe1–Fe2 pairs at 2.56 Å, half of the Fe2–Fe3 pairs at 3.56 Å and all of the Fe1–Fe1 pairs at 7.12 Å", "energy_meV_per_magnetic_atom": 58}, {"order": "spins opposed in none of the Fe2–Fe2 pairs at 2.51 Å, all of the Fe3–Fe3 pairs at 2.53 Å, none of the Fe1–Fe2 pairs at 2.56 Å, half of the Fe2–Fe3 pairs at 3.56 Å and none of the Fe1–Fe1 pairs at 7.12 Å", "energy_meV_per_magnetic_atom": 85}, {"order": "spins opposed in all of the Fe2–Fe2 pairs at 2.51 Å, none of the Fe3–Fe3 pairs at 2.53 Å, none of the Fe1–Fe2 pairs at 2.56 Å, half of the Fe2–Fe3 pairs at 3.56 Å and all of the Fe1–Fe1 pairs at 7.12 Å", "energy_meV_per_magnetic_atom": 113}]}, "ground_state": {"method": "r²SCAN", "program": "dft", "energy_above_hull_meV_per_atom": 33}, "notes_on_the_results": {"notes": ["By their coarse meshes of k-points, the list's energies can be several meV off.", "The polarisation is averaged over about 0.1 eV, and is negative since it favours the minority spin.", "This is the lowest state found from 30 collinear starts. The list's distances and energies, per Fe or Ni atom, are from rougher runs with fewer k-points, on the structure relaxed from parallel spins. With the two compared states relaxed and with the full k-points, the best other state lies 54 meV per Fe or Ni atom higher. The list leaves out further states, from +87 up."]}}